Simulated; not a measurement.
{"formula": "Ag7Au2", "space_group": "P-62m", "property": "Bader charges", "method": {"name": "r²SCAN, with Bader's analysis of the density", "program": "our DFT code", "known_error": "In our tests on over 100 crystals, our DFT code's and VASP's mean charges of an element differed by 0.01 e in the median, and by about 0.3 e at most, in perchlorates, where our DFT code's match a calculation with all the electrons."}, "notes": ["Sites are numbered by element in the order of the structure's list, and are given only where an element's atoms differ by 0.05 e or more.", "A Bader charge is not an oxidation state: in a salt it's usually smaller, and in an alloy it also counts how the atoms share the space.", "Our own script averages the atoms' charges, and gives any maximum of the density on a bond between two like atoms of a non-metal or metalloid to those atoms.", "Electrons between the atoms, as in an electride, count as an atom's unless the density has a maximum there.", "The values leave out spin–orbit coupling."], "caution": "The crystal's structure or ground state is in some doubt; see the notes after the results.", "values": {"mean_charges_e": {"Ag": 0.08, "Au": -0.3}, "charges_of_unlike_sites_e": {"Ag1": -0.01, "Ag2": 0.12, "Ag3": 0.08}, "mean_basin_volumes_Å3": {"Ag": 16.9, "Au": 19.5}}, "structure": {"cell": {"a": 7.999, "c": 2.845}, "sites": [["Ag", "1a", 0, 0, 0], ["Ag", "3f", 0.3584, 0, 0], ["Ag", "3g", 0.6945, 0, 0.5], ["Au", "2d", "1/3", "2/3", 0.5]], "relaxed_in": "r²SCAN", "starting_structure": "a calculated one from the Alexandria database"}, "ground_state": {"method": "r²SCAN", "program": "our DFT code", "energy_above_hull_meV_per_atom": 34, "magnetic_order": "none"}, "notes_on_the_results": {"notes": ["The remaining notes are on the crystal's structure and ground state.", "Another structure of this formula, one from Alexandria in space group P-31m, lies 19 meV per atom below the crystal."]}, "run_times": {"this_property": ["Our DFT code, r²SCAN single point with Bader charges (9 atoms, 612 k-points): 39 s on 4 vCPUs (Intel Xeon)."]}}